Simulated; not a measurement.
{"formula": "Ti4AlSn", "space_group": "C2/m", "property": "relaxed structure and formation energy", "method": {"name": "r²SCAN", "program": "dft", "known_error": "On alloys and other crystals with few anions or none in our tests, it missed measured formation enthalpies by 0.05 eV per atom and volumes by 1.5% on average. Its competing phases and elements may have used any of our builds. Put on one zero, their energies agreed within 0.13 meV per atom in nine of ten, but about one magnetic run in fifty ended in another state."}, "notes": ["A learned potential took the relaxation's first steps, and DFT finished it. No distortion of lower symmetry was looked for, except any that an order of spins or orbitals brings, so the crystal may be unstable against one.", "The values with spin–orbit coupling rest on a further run, with no atom moved. All the others leave it out.", "The hull is built from a list of measured and predicted phases of these elements, in the same method. Most of those were relaxed by a learned potential and then loosely by DFT, which in a few left the potential's cell as it was.", "In our tests the cohesive energies of 22 transition metals missed by 0.4 eV per atom on average, and a compound carries its elements' errors in proportion.", "The states at the Fermi level are averaged over about 0.1 eV.", "A label such as Ti1 counts that element's sites, in the structure's order.", "The formation energy is relative to ω-Ti (lower in r²SCAN than its usual form), fcc Al and grey Sn.", "Our list of phases has no other structure of this formula, so none was compared.", "r²SCAN puts grey tin, the reference for Sn, about 0.1 eV per atom too far below white tin, the metal (against the real difference in Mehl et al., arXiv:2010.07168). So a metal's formation energy can be about 0.1 eV too high for each Sn atom, as our fit to measured intermetallics also finds, with a wide scatter. That changes its energy above the hull only where elemental Sn is a competing phase."], "structure": {"cell": {"a": 9.911, "b": 3.099, "c": 7.336, "beta": 111.71}, "sites": [["Ti", "4i", 0.3312, 0, 0.6719], ["Ti", "4i", 0.3322, 0, 0.1599], ["Al", "2a", 0, 0, 0], ["Sn", "2c", 0, 0, 0.5]], "relaxed_in": "r²SCAN", "before_relaxation": {"source": "a calculated one from the Alexandria database", "space_group": "C2/m", "cell": {"a": 9.925, "b": 3.088, "c": 7.411, "beta": 111.86}, "sites": [["Ti", "4i", 0.3307, 0, 0.6729], ["Ti", "4i", 0.3318, 0, 0.1591], ["Al", "2a", 0, 0, 0], ["Sn", "2c", 0, 0, 0.5]]}}, "values": {"formation_energy_eV_per_atom": -0.308, "energy_above_hull_meV_per_atom": 69, "cohesive_energy_eV_per_atom": 4.57, "band_gap_eV": 0.0, "states_at_fermi_level_per_eV_per_atom": 0.56, "unenhanced_sommerfeld_coefficient_mJ_per_K2_per_mol_of_atoms": 1.33, "density_g_per_cm3": 5.35, "volume_Å3_per_atom": 17.44, "magnetic_order": "none", "formation_energy_with_spin_orbit_eV_per_atom": -0.308, "band_gap_with_spin_orbit_eV": 0.0, "states_at_fermi_level_with_spin_orbit_per_eV_per_atom": 0.56, "dimensions_of_bonding": 3, "is_polar": false, "nearest_neighbours_Å": {"Ti–Ti": 2.78, "Ti–Al": 2.83, "Ti–Sn": 2.88}, "neighbours": {"Ti1": "2 Al at 2.83 Å, 7 Ti (2 at 2.83, 2 at 2.89 and 3 at 3.10 Å) and 3 Sn (2 at 2.89 and 1 at 3.05 Å) [cuboctahedron]", "Ti2": "7 Ti (2 at 2.78, 2 at 2.83 and 3 at 3.10 Å), 3 Al (2 at 2.83 and 1 at 3.06 Å) and 2 Sn at 2.88 Å [cuboctahedron]", "Al": "10 Ti (8 at 2.83 and 2 at 3.06 Å) and 2 Al at 3.10 Å [cuboctahedron]", "Sn": "10 Ti (4 at 2.88, 4 at 2.89 and 2 at 3.05 Å) and 2 Sn at 3.10 Å [cuboctahedron]"}, "shortest_distances_of_other_pairs_Å": {"Al–Sn": 3.67}, "lowest_mixture_of_other_formulas": [{"formula": "Ti3Sn", "space_group": "Pm-3n", "share_of_atoms": 0.667, "formation_energy_eV_per_atom": -0.344, "structure_is_by_analogy": true}, {"formula": "TiAl", "space_group": "P4/mmm", "share_of_atoms": 0.333, "formation_energy_eV_per_atom": -0.444, "structure_is_from": "the Materials Project"}], "energy_above_that_mixture_meV_per_atom": 69}, "notes_on_the_results": {"notes": ["No lower state came from starting with parallel or opposed spins."]}, "run_times": {"relaxation_and_ground_state": ["The learned potential PET-MAD, first guess at the structure, which DFT may not use (6 atoms): 17 s on 4 vCPUs (AMD EPYC).", "r²SCAN single point, 10 runs (6 atoms): from 7 s (120 k-points, spin-polarised) to 23 s (288 k-points, spin-polarised, light settings) on 4 vCPUs (AMD EPYC), summing to 2.1 min.", "r²SCAN single point, 2 runs (12 atoms, 144 k-points, spin-polarised, light settings): 7 to 8 s each on 16 vCPUs (AMD EPYC).", "r²SCAN relaxation, 2 runs (6 atoms): 9 s (400 k-points, 6 steps) and 15 s (864 k-points, 4 steps) on 16 vCPUs (AMD EPYC).", "r²SCAN single point with band energies (6 atoms, 480 k-points, bands at 612 k-points): 11 s on 16 vCPUs (AMD EPYC).", "r²SCAN single point with density of states (6 atoms, 225 k-points, 1,800-point k-mesh for the density of states): 9 s on 16 vCPUs (AMD EPYC).", "r²SCAN+SOC single point with density of states (6 atoms, 225 k-points, 1,800-point k-mesh for the density of states): 26 s on 16 vCPUs (AMD EPYC).", "Together these used 32 vCPU-minutes."]}}